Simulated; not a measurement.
{"formula": "SrC2", "space_group": "I4/mmm", "property": "large polarons", "method": {"name": "r²SCAN, by Fröhlich's model and Feynman's solution of it, from the band masses, the Born charges and the vibrations at Γ", "program": "dft", "known_error": "In our tests on six simple semiconductors and halides, the electrons' coupling lay within 20% of the value that follows from measurements in five (listed by Devreese, arXiv:cond-mat/0004497) and was half of it in CuCl (whose measured phonon we took from memory), and holes, edges of d or f bands and compounds of Pb, Bi or Po weren't tested."}, "notes": ["Masses are in electron masses, at the polar phonons' energy from each band edge, and α is the Fröhlich coupling. The model leaves out short-range forces, which can trap a carrier whatever its α.", "Here k is in the reciprocal vectors of the cell that is given.", "The remaining notes are on the crystal's structure and ground state.", "The gap in r²SCAN is typically 20 to 30% too narrow, by our tests."], "structure": {"cell": {"a": 4.101, "c": 6.806}, "sites": [["Sr", "2a", 0, 0, 0], ["C", "4e", 0, 0, 0.408]], "relaxed_in": "r²SCAN", "starting_structure": "a calculated one from the Materials Project"}, "values": {"electron_frohlich_coupling": 2.45, "electron_polaron_binding_meV": 107, "electron_polaron_mass_m_e": 0.82, "hole_frohlich_coupling": 5.98, "hole_polaron_binding_meV": null, "hole_polaron_mass_m_e": null, "mean_longitudinal_polar_phonon_meV": 42}, "ground_state": {"method": "r²SCAN", "program": "dft", "energy_above_hull_meV_per_atom": 11, "magnetic_order": "none"}, "notes_on_the_results": {"notes": ["ε∞ is 3.36 and ε₀ is 8.99, and 1/ε∞ − 1/ε₀, as a mean over directions, is 0.187. The longitudinal polar modes that screen most lie at about 42 meV.", "Electrons, at the zone-boundary point k = (0.5, 0.5, 0): the conductivity mass is 0.48, and α uses ⟨√m⟩² = 0.52. Summed over the polar modes, α is 2.45, and with a mean phonon of 42 meV the length √(ħ/2mω) is 13.2 Å. The polaron is bound by 107 meV, and its mass is 0.82. By direction and band, the masses run from about 0.35 to 1.3 or more, so one mass stands for them only roughly.", "Holes, at a point near k = (0.02, 0, 0.8): the conductivity mass is 3.0, and α uses ⟨√m⟩² = 3.1. Summed over the polar modes, α is 5.98, and with a mean phonon of 42 meV the length √(ħ/2mω) is 5.4 Å. The polaron is bound by 281 meV, and its mass is 21. The polaron's binding and mass count as no value, since so strongly coupled a carrier may well trap itself and hop, which a large polaron's model doesn't describe. Another valley at the zone-boundary point k = (0.5, 0.5, 0.5), 0.15 eV further from the gap, is left out."]}, "run_times": {"this_property": ["r²SCAN DFPT Γ-point phonons, permittivity and Born charges with their ground state (3 atoms, 245 k-points, further k-points of its own for the field's response): 15 s on 4 vCPUs (AMD EPYC).", "r²SCAN single point with band energies, 6 runs (3 atoms, 144 k-points): from 5 s (bands at 1 k-point) to 7 s (bands at 197 k-points) on 4 vCPUs (AMD EPYC), summing to 36 s.", "Together these used 3.4 vCPU-minutes."]}}